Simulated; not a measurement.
{"formula": "KPuO(AsO4)", "space_group": "C2/c", "property": "electric field gradients and quadrupole couplings", "method": {"name": "r²SCAN+U (U = 1 eV on Pu)", "program": "dft", "known_error": "In our tests on 74 crystals, none a known magnet or with a U, 83 quadrupole couplings lay typically 10% from the measured ones, but small ones can be far off, and in four salts with nearly degenerate d orbitals Fe's Mössbauer splittings were mostly 1.6 to 3 times too large."}, "notes": ["The gradients are for atoms at rest. Vzz is the tensor's principal value of largest size. A coupling is the size of eQVzz/h, for the isotope's tabulated quadrupole moment Q (Stone, IAEA, INDC(NDS)-0833, 2021). A site's number counts its element's sites in the structure's order.", "Spin–orbit coupling is left out, which can move the gradients at and beside Pu. In our tests it moved some heavy elements' by next to nothing, and Bi's in Bi₂Se₃ by over half.", "The gradients are those of the magnetic state, whose order, uneven filling of the orbitals or slight distortion can give a site a gradient or an asymmetry that the structure's symmetry forbids. Where it makes a site's atoms differ, the largest is given. An NQR line leaves out the hyperfine field of that order, which would split it.", "The remaining notes are on the crystal's structure and ground state.", "r²SCAN+U can choose the wrong magnetic order, or give one to a crystal that really has none."], "caution": "Some of these results are doubtful; see the notes after them.", "values": {"sites": {"K": {"Vzz_1e21_V_per_m2": -2.69, "asymmetry": 0.74, "isotope": "39K", "quadrupole_coupling_size_MHz": 3.93, "highest_NQR_line_MHz": 2.14}, "Pu": {"Vzz_1e21_V_per_m2": null}, "As": {"Vzz_1e21_V_per_m2": -1.08, "asymmetry": 0.53, "Vzz_axis": "along b", "isotope": "75As", "quadrupole_coupling_size_MHz": 8.13, "highest_NQR_line_MHz": 4.25}, "O1": {"Vzz_1e21_V_per_m2": 2.03, "asymmetry": 0.94, "isotope": "17O", "quadrupole_coupling_size_MHz": 1.26, "highest_NQR_line_MHz": 0.336}, "O2": {"Vzz_1e21_V_per_m2": 12.7, "asymmetry": 0.11, "isotope": "17O", "quadrupole_coupling_size_MHz": 7.88, "highest_NQR_line_MHz": 2.36}, "O3": {"Vzz_1e21_V_per_m2": 12.9, "asymmetry": 0.06, "isotope": "17O", "quadrupole_coupling_size_MHz": 7.97, "highest_NQR_line_MHz": 2.39}}}, "structure": {"cell": {"a": 7.413, "b": 9.818, "c": 7.895, "beta": 115.01}, "sites": [["K", "4e", 0, 0.3341, 0.25], ["Pu", "4a", 0, 0, 0], ["As", "4e", 0, 0.6845, 0.25], ["O", "4e", 0, 0.0691, 0.25], ["O", "8f", 0.0913, 0.2163, 0.6281], ["O", "8f", 0.1783, 0.4193, 0.9]], "relaxed_in": "r²SCAN+U (U = 1 eV on Pu)", "starting_structure": "a calculated one from the Alexandria database"}, "ground_state": {"method": "r²SCAN+U", "program": "dft", "energy_above_hull_meV_per_atom": 14, "magnetic_order": "ferromagnetic", "kind_of_order_is_decided_in_this_method": false}, "notes_on_the_results": {"notes": ["In 10²¹ V/m², Vzz comes out as +39.5 (asymmetry 0.60) at Pu. That isn't given as a value, since the f shell may be partly filled, and this calculation can't be relied on for which of its orbitals are filled.", "By Löwdin's projections, As's p orbital along the axis of Vzz holds 0.66 electrons, and the two across it 0.66 each on average. These counts move charge from anions to cations, so they compare only between sites with like neighbours, and to about 0.03 electron. In our tests an imbalance of under 0.2 electron followed the gradient poorly.", "Where the asymmetry is near 1, Vzz's sign and axis say little.", "The remaining notes are on the crystal's structure and ground state.", "The ground state's moments on plutonium are the spins alone, without the orbital moments that spin–orbit coupling brings. The real moments on plutonium, and their order, may be quite different, or they may vanish.", "The magnetic order is undecided, since the lowest states are too close to rank with confidence.", "The electrons with a U may settle in several states, and this is the lowest that a search found in this cell."]}, "run_times": {"this_property": ["r²SCAN+U single point with electric field gradients (16 atoms, 180 k-points, spin-polarised): 71 s on 16 vCPUs (Intel Xeon).", "r²SCAN+U single point (16 atoms, 180 k-points, spin-polarised): 36 s on 16 vCPUs (Intel Xeon).", "Together these used 29 vCPU-minutes."]}}